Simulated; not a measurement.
{"formula": "Ag2F5", "space_group": "C2/c", "property": "orbital make-up of the electronic states", "method": {"name": "r²SCAN, with Löwdin's projections of the states", "program": "our DFT code", "known_error": "In our tests on 61 crystals, our DFT code and VASP agreed within 0.05 eV on a centre and 1 point on a share nine times in ten, but another choice of orbitals often changes a share by 10 to 60% of itself, and typically moves a centre by 0.1 eV, or by 0.3 for an early metal's d and 0.7 for a metal's p."}, "notes": ["Our DFT code projects the states on free atoms' orbitals, made orthogonal by Löwdin's method, and our own script averages over energy, so counts and shares are approximate.", "A shell's centre is the mean energy of the middle 80% of its filled states, over all its element's atoms, and its marks are the means around their 10% and 90% points. Its count includes its share of the bonds, so a formally empty shell has one too.", "What a shell has below the lowest energy that is counted, as in the 2s bands of N, O and F, is left out, so its count can be short.", "Energies are from the Fermi level, and states are counted down to −12 eV. A shell may have gaps between its marks, so its centre is a mean and needn't be a level. Weight in a distant band can pull a mark far out, and the centre too.", "Densities of states are of both spins, and are converged to about 5%, except beside narrow peaks and in dips. Those at the Fermi level are averaged over about 0.1 eV, so beside a steep edge they take in its tail.", "The rest of the states lies in shells that aren't named, such as most elements' outer s, or in no orbital, as between the atoms. Most metals' empty p shells aren't projected on, so their neighbours' counts and shares take in part of that weight."], "caution": "The crystal's structure or ground state is in some doubt; see the notes after the results.", "values": {"filled_shells": {"Ag 4d": {"electrons_per_atom": 9.1, "centre_eV": -3.21, "lower_mark_eV": -5.8, "upper_mark_eV": -1.0}, "F 2p": {"electrons_per_atom": 5.6, "centre_eV": -3.44, "lower_mark_eV": -5.8, "upper_mark_eV": -1.3}}, "states_at_the_fermi_level_per_eV_per_atom": 0.3, "mean_states_per_eV_per_atom_in_ranges_from_the_fermi_level": {"−1.5 to 0 eV": 0.67, "−0.3 to 0 eV": 0.37, "0 to 0.3 eV": 0.37, "0 to 1.5 eV": 0.29}, "shares_at_the_fermi_level_percent": {"Ag 4d": 51, "F 2p": 45, "the rest": 4}, "states_at_the_fermi_level_per_eV_per_atom_of_its_element": {"Ag 4d": 0.53, "F 2p": 0.19}}, "structure": {"cell": {"a": 13.259, "b": 4.897, "c": 6.36, "beta": 102.54}, "sites": [["Ag", "8f", 0.1453, 0.2532, 0.2861], ["F", "4e", 0, 0.0942, 0.25], ["F", "8f", 0.1077, 0.4422, -0.0452], ["F", "8f", 0.2041, 0.0705, 0.6506]], "relaxed_in": "r²SCAN", "starting_structure": "a calculated one from the Alexandria database"}, "ground_state": {"method": "r²SCAN", "program": "our DFT code", "energy_above_hull_meV_per_atom": 53, "magnetic_order": "none"}, "notes_on_the_results": {"notes": ["Within 1.5 eV of the Fermi level the density of states, per eV and atom and averaged over about 0.1 eV, is highest (2.31) at the lower end of that range. Within 1.5 eV of the Fermi level it is lowest (0.000) at the upper end of that range.", "The remaining notes are on the crystal's structure and ground state.", "The crystal lies 53 meV per atom above another structure of this formula, a measured one (COD 1509801) in space group P-1.", "By the formula's charges, there are holes on its Ag or its anions, which r²SCAN may spread too far. So the real crystal may have moments or a gap, as most other salts with such holes do in our calculations."]}, "run_times": {"this_property": ["Our DFT code, r²SCAN single point with density of states (14 atoms, 384 k-points, 2,156-point k-mesh for the density of states): 51 s on 16 vCPUs (AMD EPYC)."]}}